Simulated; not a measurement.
{"material": "amorphous SiO₂/largely crystalline HfO₂ with an oxide layer of 75% Ce and 25% Eu", "family": "dipole layers between amorphous silica and largely crystalline hafnia", "design": {"dopant": "Eu", "codopant": "Ce", "share": 75}, "added_cations_1e14_per_cm2": {"Ce": 5.44, "Eu": 1.81}, "method": "Learned potentials made this structure. NEP89 quenched the two films, and PET-MAD relaxed them, and then, with every mass set to 25 u, melted the middle of the stack at 5000 K, held it at 3200 K for 4.5 ps, cooled it to 1400 K in 9 ps and then to 100 K, and relaxed it. r²SCAN in VASP at 420 eV (PAW, Γ point, dipole correction) then relaxed it for up to 12 steps, towards 0.12 eV/Å. Atoms tagged 0 stayed where the potentials put them, and those tagged 2 moved as one body. A threshold shift is the vacuum step of a blank, which is the same stack with a layer of HfO₂, less this stack's. The learned potential is poor for open 4f shells, so it melted Y in place of Eu, and only the DFT relaxation tells the two apart. There Eu is trivalent, with its 4f electrons held in the core, so their levels are left out of the gap. Our DFT code has no PAW file of Eu, Gd or Yb with 4f in the core, so VASP calculated these cells. The undoped ones are our DFT code's.", "check_against_measurements": "This method missed its check: for six elements, differences between mean shifts were 0.32 V off, where 0.25 was allowed and predicting no change gives 0.44. That supports a large change's direction, and not its size. The other quantities are unchecked. No measured shift was compared for Ce. No measured shift was compared for Eu.", "limits": "There is no silicon channel, gate metal or fixed charge, and the layer was put at the interface by hand. The potentials have no explicit long-range electrostatics. PET-MAD's energies favour large dipoles more than r²SCAN's do, so it probably exaggerates differences between layers. The slab's free faces can set its gap. The melt's height is fixed by an assumed volume for each oxide, which the added thickness mostly repeats.", "note": "This is one small glass. Its step scatters from glass to glass by 0.6 to 1.2 V, depending on the layer, so only the mean of many is a prediction. A state's shares are of its weight inside VASP's PAW spheres, and another division would give other shares.", "zero_of_the_shifts": "The blank only adds HfO₂ to HfO₂, which should shift nothing, yet its vacuum step lies 0.26 ± 0.05 V from that of the stack with no layer, for an unknown cause. So the zero of these shifts is unsure by about that much, and those from the blank were mostly more negative than the measured ones.", "threshold_shift_of_all_cells_V": {"mean": -0.483, "standard_error": 0.062, "cells": 123, "mean_from_the_stack_with_no_layer": -0.203}, "r2SCAN": {"vacuum_step_hafnia_less_silica_eV": -0.135, "slab_gap_eV": 0.259, "highest_filled_state_shares": {"O": 0.94, "Si": 0.0, "Hf": 0.06, "Ce": 0.0, "Eu": 0.0}, "lowest_empty_state_shares": {"O": 0.02, "Si": 0.0, "Hf": 0.0, "Ce": 0.98, "Eu": 0.0}, "threshold_shift_V": -1.695, "largest_force_left_eV_per_angstrom": 0.223, "dopants": {"Ce": {"effective_coordination_number": 5.11, "oxygen_bond_angstrom": 2.259, "share_of_its_oxygens_on_Si": 0.56, "share_of_its_oxygens_on_Hf": 0.44}, "Eu": {"effective_coordination_number": 4.7, "oxygen_bond_angstrom": 2.265, "share_of_its_oxygens_on_Si": 0.6, "share_of_its_oxygens_on_Hf": 0.6}}, "Si_O_Si_bridges": 37, "oxygens_on_one_Si": 22, "O_O_bonds": 0}, "structure_from_the_learned_potentials": {"cell_angstrom": [10.5, 10.5, 29.0], "elements": "O O Si O O Si O O O O Si Si O Si O O Si Si Si O Si O O O Si Si O O O O Si Si O O O O Si O O O O O Si O Si Si O Si O O O O Si O O O O O O O O Si O Si Si Si O O Si O O O O O Hf O O O O O O Hf Hf Hf Hf O Hf Hf O O O O O O O Hf O Hf O O O O O O Hf O Hf Hf O O Hf O Hf O O O O O Hf Hf Hf O O Hf O O O Hf O O O Hf Hf O O Hf O O O O Hf Hf O O O O Ce O Eu O Eu O O O O Ce Ce O O O O Ce O Ce O O Ce", "tags": "10011100110111100111001010010100011010000001010000110001011001111111010121122121211112211111222221211221122211222122111111112222111221221211222211111111111111111111111", "positions_angstrom": [[5.735, 8.412, 11.16], [4.109, 6.675, 7.187], [1.584, 4.051, 7.711], [9.599, 0.494, 11.204], [8.703, 6.241, 14.996], [2.487, 4.646, 10.764], [2.352, 7.379, 5.434], [8.678, 5.124, 7.328], [5.094, 2.793, 9.039], [8.828, 3.528, 9.462], [1.629, 8.667, 6.155], [7.691, 7.464, 15.19], [0.376, 8.218, 10.116], [1.328, 9.194, 9.207], [7.049, 0.026, 11.931], [1.655, 8.47, 7.781], [7.398, 9.168, 8.244], [5.619, 10.04, 11.207], [8.458, 9.914, 11.142], [2.412, 2.118, 17.998], [3.836, 0.393, 6.012], [2.869, 3.189, 7.243], [2.655, 9.367, 10.204], [0.127, 3.354, 7.546], [2.877, 9.742, 11.776], [7.943, 5.652, 5.964], [7.91, 9.407, 5.144], [6.852, 7.959, 13.898], [6.96, 10.434, 7.324], [1.575, 5.858, 11.321], [5.672, 6.67, 7.607], [6.789, 10.482, 5.703], [5.194, 10.15, 5.462], [0.705, 0.135, 8.925], [8.65, 8.442, 11.836], [5.534, 3.272, 6.369], [0.732, 10.397, 13.718], [0.074, 8.82, 5.667], [6.182, 8.06, 8.303], [6.534, 6.389, 6.276], [7.602, 4.289, 5.091], [2.514, 9.981, 5.76], [3.943, 3.288, 6.013], [5.372, 0.299, 9.8], [9.007, 8.393, 5.87], [8.751, 9.081, 17.277], [3.984, 0.674, 7.618], [2.973, 6.073, 6.181], [8.116, 2.613, 6.994], [3.692, 1.853, 5.259], [2.79, 3.645, 12.02], [1.649, 4.041, 9.412], [9.042, 3.619, 7.842], [3.614, 4.779, 5.359], [7.008, 1.477, 5.058], [3.959, 5.013, 10.146], [8.846, 6.849, 5.317], [2.968, 1.557, 9.956], [8.636, 5.694, 11.192], [8.65, 8.45, 7.468], [5.913, 5.393, 8.575], [4.284, 1.325, 9.106], [5.867, 2.575, 13.232], [8.14, 4.213, 10.789], [7.277, 3.382, 13.303], [5.29, 4.292, 9.58], [1.09, 7.566, 19.669], [6.485, 4.338, 10.706], [7.038, 2.917, 5.828], [7.882, 9.66, 9.654], [1.665, 5.462, 6.933], [6.828, 4.922, 13.471], [0.448, 5.951, 23.935], [3.99, 5.951, 20.297], [3.205, 4.238, 19.63], [8.088, 7.692, 21.926], [5.368, 0.697, 22.122], [4.322, 10.419, 12.117], [8.132, 2.44, 23.881], [1.021, 0.794, 19.612], [0.443, 2.451, 23.94], [5.438, 9.302, 17.084], [3.154, 7.751, 19.588], [2.254, 5.614, 16.174], [7.98, 4.11, 19.789], [0.441, 9.454, 23.942], [6.84, 4.191, 23.508], [0.363, 9.435, 19.048], [2.143, 3.917, 15.108], [0.278, 5.618, 16.719], [9.786, 0.626, 13.953], [2.807, 8.391, 12.641], [8.088, 4.189, 21.923], [8.132, 9.437, 23.887], [5.367, 4.196, 22.118], [1.59, 7.702, 23.513], [0.118, 0.699, 22.124], [3.137, 0.612, 19.526], [2.838, 7.708, 21.926], [8.087, 2.756, 14.587], [4.446, 8.916, 15.448], [8.088, 0.688, 21.928], [5.367, 7.7, 22.12], [9.394, 2.625, 20.21], [5.621, 5.828, 17.447], [0.116, 7.701, 22.126], [4.252, 2.447, 22.407], [6.839, 7.692, 23.511], [4.571, 6.101, 12.971], [4.262, 5.85, 15.685], [1.588, 0.701, 23.516], [8.137, 5.936, 23.881], [9.503, 2.446, 22.41], [4.431, 4.25, 18.024], [5.691, 2.445, 23.935], [2.884, 9.453, 23.886], [3.931, 2.443, 20.215], [2.407, 6.053, 18.185], [0.264, 5.962, 18.714], [3.778, 7.544, 14.202], [2.113, 2.091, 15.995], [1.183, 4.168, 19.395], [6.835, 4.382, 16.629], [0.274, 2.498, 18.715], [2.839, 4.2, 21.922], [2.889, 5.952, 23.876], [2.886, 2.455, 23.884], [9.505, 5.946, 22.409], [2.021, 6.958, 14.819], [0.171, 2.596, 16.678], [4.073, 9.442, 20.331], [9.501, 9.448, 22.413], [6.837, 0.692, 23.513], [4.752, 7.69, 18.189], [5.695, 5.945, 23.932], [4.256, 5.948, 22.404], [6.837, 5.782, 19.113], [0.117, 4.196, 22.124], [9.302, 5.927, 20.226], [4.646, 0.402, 18.043], [1.593, 4.199, 23.511], [4.251, 9.449, 22.411], [5.69, 9.445, 23.939], [2.838, 0.706, 21.929], [6.568, 0.403, 16.025], [9.803, 10.274, 17.524], [4.261, 4.023, 13.727], [2.361, 9.406, 18.51], [0.876, 1.568, 10.418], [6.634, 7.3, 16.405], [7.866, 7.7, 19.78], [8.312, 3.18, 12.034], [1.636, 0.259, 12.29], [9.288, 4.245, 18.234], [0.364, 8.834, 13.533], [7.763, 0.407, 14.338], [0.196, 7.355, 11.988], [8.526, 8.848, 15.669], [6.761, 2.771, 18.954], [9.388, 9.29, 20.327], [7.339, 9.207, 18.08], [6.699, 6.762, 12.083], [9.496, 7.793, 18.035], [5.607, 2.368, 17.302], [4.162, 2.444, 15.648], [1.694, 0.484, 14.895], [9.006, 4.328, 16.039]]}, "structure_after_r2SCAN": {"cell_angstrom": [10.5, 10.5, 29.0], "elements": "O O Si O O Si O O O O Si Si O Si O O Si Si Si O Si O O O Si Si O O O O Si Si O O O O Si O O O O O Si O Si Si O Si O O O O Si O O O O O O O O Si O Si Si Si O O Si O O O O O Hf O O O O O O Hf Hf Hf Hf O Hf Hf O O O O O O O Hf O Hf O O O O O O Hf O Hf Hf O O Hf O Hf O O O O O Hf Hf Hf O O Hf O O O Hf O O O Hf Hf O O Hf O O O O Hf Hf O O O O Ce O Eu O Eu O O O O Ce Ce O O O O Ce O Ce O O Ce", "tags": "10011100110111100111001010010100011010000001010000110001011001111111010121122121211112211111222221211221122211222122111111112222111221221211222211111111111111111111111", "positions_angstrom": [[5.561, 8.389, 11.099], [4.109, 6.675, 7.187], [1.584, 4.051, 7.711], [9.501, 0.376, 11.25], [8.468, 6.248, 14.692], [2.473, 4.638, 10.755], [2.352, 7.379, 5.434], [8.678, 5.124, 7.328], [5.016, 2.795, 9.007], [8.838, 3.504, 9.461], [1.629, 8.667, 6.155], [7.414, 7.408, 15.026], [0.291, 8.177, 10.113], [1.227, 9.157, 9.194], [6.921, -0.066, 11.933], [1.655, 8.47, 7.781], [7.398, 9.168, 8.244], [5.48, 10.016, 11.187], [8.344, 9.814, 11.182], [2.19, 2.117, 17.818], [3.836, 0.393, 6.012], [2.869, 3.189, 7.243], [2.54, 9.379, 10.189], [0.127, 3.354, 7.546], [2.738, 9.733, 11.766], [7.943, 5.652, 5.964], [7.91, 9.407, 5.144], [6.426, 7.826, 13.806], [6.96, 10.434, 7.324], [1.527, 5.807, 11.337], [5.672, 6.67, 7.607], [6.789, 10.482, 5.703], [5.194, 10.15, 5.462], [0.562, 0.082, 8.889], [8.462, 8.327, 11.852], [5.534, 3.272, 6.369], [0.507, 10.368, 13.649], [0.074, 8.82, 5.667], [6.182, 8.06, 8.303], [6.534, 6.389, 6.276], [7.602, 4.289, 5.091], [2.514, 9.981, 5.76], [3.943, 3.288, 6.013], [5.306, 0.33, 9.81], [9.007, 8.393, 5.87], [8.507, 9.033, 17.075], [3.984, 0.674, 7.618], [2.973, 6.073, 6.181], [8.116, 2.613, 6.994], [3.692, 1.853, 5.259], [2.792, 3.618, 11.995], [1.649, 4.065, 9.395], [9.042, 3.619, 7.842], [3.614, 4.779, 5.359], [7.008, 1.477, 5.058], [3.947, 5.025, 10.137], [8.846, 6.849, 5.317], [2.874, 1.557, 9.914], [8.558, 5.666, 11.176], [8.65, 8.45, 7.468], [5.913, 5.393, 8.575], [4.212, 1.331, 9.098], [5.957, 2.265, 13.27], [8.103, 4.18, 10.763], [7.219, 3.279, 13.239], [5.252, 4.28, 9.545], [0.836, 7.531, 19.48], [6.453, 4.256, 10.662], [7.038, 2.917, 5.828], [7.819, 9.629, 9.675], [1.665, 5.462, 6.933], [6.581, 4.754, 13.354], [0.222, 5.9, 23.744], [3.742, 5.9, 20.114], [2.952, 4.18, 19.502], [7.862, 7.641, 21.735], [5.142, 0.645, 21.93], [4.187, 10.417, 12.094], [7.906, 2.389, 23.689], [0.781, 0.754, 19.395], [0.216, 2.4, 23.749], [5.188, 9.277, 17.035], [2.893, 7.697, 19.452], [2.009, 5.614, 16.012], [7.776, 4.062, 19.655], [0.215, 9.402, 23.75], [6.614, 4.14, 23.316], [0.118, 9.398, 18.841], [1.923, 3.929, 14.952], [0.042, 5.624, 16.534], [9.521, 0.521, 13.907], [2.706, 8.368, 12.601], [7.862, 4.138, 21.731], [7.906, 9.386, 23.695], [5.141, 4.145, 21.926], [1.364, 7.651, 23.321], [-0.108, 0.648, 21.933], [2.874, 0.548, 19.415], [2.612, 7.656, 21.734], [8.096, 2.759, 14.528], [4.301, 8.869, 15.363], [7.862, 0.637, 21.737], [5.141, 7.648, 21.928], [9.193, 2.591, 20.018], [5.373, 5.766, 17.344], [-0.111, 7.65, 21.934], [4.026, 2.396, 22.216], [6.612, 7.641, 23.32], [4.426, 6.013, 12.866], [4.054, 5.789, 15.551], [1.362, 0.65, 23.324], [7.911, 5.885, 23.69], [9.277, 2.395, 22.218], [4.185, 4.205, 17.889], [5.465, 2.394, 23.744], [2.658, 9.402, 23.694], [3.692, 2.384, 20.02], [2.18, 6.058, 17.994], [0.031, 5.94, 18.553], [3.69, 7.477, 14.116], [1.853, 2.122, 15.858], [0.953, 4.155, 19.206], [6.533, 4.281, 16.452], [0.055, 2.476, 18.552], [2.613, 4.148, 21.73], [2.663, 5.9, 23.685], [2.66, 2.403, 23.692], [9.279, 5.894, 22.218], [1.883, 6.96, 14.662], [-0.055, 2.619, 16.523], [3.832, 9.386, 20.155], [9.275, 9.397, 22.221], [6.611, 0.64, 23.321], [4.573, 7.639, 18.083], [5.469, 5.894, 23.74], [4.029, 5.897, 22.212], [6.596, 5.654, 18.95], [-0.109, 4.145, 21.932], [9.074, 5.874, 20.041], [4.393, 0.364, 17.931], [1.367, 4.148, 23.319], [4.025, 9.398, 22.219], [5.464, 9.393, 23.747], [2.612, 0.654, 21.737], [6.32, 0.456, 15.975], [9.563, 10.22, 17.302], [4.185, 3.942, 13.742], [2.133, 9.355, 18.365], [0.723, 1.57, 10.364], [6.496, 7.143, 16.325], [7.544, 7.654, 19.598], [8.301, 3.149, 12.002], [1.483, 0.235, 12.268], [9.062, 4.238, 18.073], [0.219, 8.793, 13.478], [7.453, 0.472, 14.267], [0.064, 7.271, 11.985], [8.202, 8.83, 15.464], [6.574, 2.706, 18.847], [9.176, 9.246, 20.125], [7.097, 9.212, 17.88], [6.512, 6.685, 11.964], [9.229, 7.739, 17.823], [5.32, 2.329, 17.27], [3.919, 2.446, 15.431], [1.435, 0.488, 14.832], [8.754, 4.372, 15.938]]}, "run_times": ["melt and quench of 2 cells with the learned potential PET-MAD, 64 runs (167 atoms): 2,068 to 5,262 s each on 4 vCPUs (AMD EPYC, Intel Xeon).", "r²SCAN relaxation in VASP, 128 runs (167 atoms): 1,281 to 13,931 s each on 16 vCPUs (AMD EPYC, Intel Xeon).", "HSE06 single point in VASP, 4 runs (167 atoms): 1,666 to 3,541 s each on 16 vCPUs (AMD EPYC, Intel Xeon)."]}